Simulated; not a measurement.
{"step": "Al(CH3)2Cl* → Al(CH3)2* + Cl*", "face": "W(110)", "about": "Part of a network of reactions for the thermal atomic layer deposition of W on itself. The slab was cut from the crystal at rev-vdW-DF2's lattice (a = 3.172 Å), and is 6.7 Å thick, with its lowest 50% of atoms held. In rev-vdW-DF2's tests of this slab with Cl, CO and an adatom, a finer k-mesh than the energies' moved an energy of adsorption by up to 0.04 eV (2.1%), a wider cell (where the site was the same) by 0.010 eV (0.5%), and more held layers by 0.02 eV (0.8%), where the percentages are of those energies' mean size.", "method": "Plane-wave PAW DFT in our DFT code. rev-vdW-DF2 made the structures and vibrations, from starts that learned potentials proposed, and r²SCAN+rVV10, optB88-vdW and RPBE are single points on those structures. optB88-vdW is close kin to rev-vdW-DF2, so their agreement shows little, and RPBE has no dispersion, so it binds large fragments too weakly. A star marks what is adsorbed. Each fragment is alone in its cell on a clean face, where a film that grows is crowded and rough. Energies are electronic, with no zero-point energy unless they say so. The slab is W64, with its lowest 32 atoms held, in a cell of 1.14 nm² by 25 Å, with a dipole correction. Its k-mesh is 3×3 for structures and 3×3 for energies, which are extrapolated from a Gaussian smearing of 0.2 eV. Each energy had a search for lower electronic states. rev-vdW-DF2's also tested for a magnet, and the other methods have spin only where it found one. Wavenumbers are with the slab held still, so by the reduced mass the stretch of a bond to one of its atoms is too low, by up to about half where that atom is much the lighter. Reactants and products are each at their lowest found, and apart, from runs that aren't among those timed here. For a metal complex that any cycle doses, a whole silane, H2, O2, O3 and N2O, that is only among the forms in which it lands from the gas. Free molecules and solids were relaxed in rev-vdW-DF2 too, in cells and meshes of their own, and each method has one cutoff for them and the slab. Atoms count as bonded within 1.22 times the sum of their covalent radii plus 0.1 Å, and hollows of different stacking aren't told apart.", "search": "The learned potential PET-MAD began 18 scans and 40 guesses with the bonds half made, and refined the lowest, which it also tried at 24 other places. Another learned potential climbed from 32 copies of the lowest tops. DFT tried 3 of the lowest paths, and a lower one may exist. Moves between sites and conformers are taken to be faster than the step. One calculator jumped between all these structures, which is the likely cause of any warning on its trajectory's energy.", "known_errors": ["Against 15 barriers of small molecules on Ru, Rh, Ir and NiAl, derived from measurements (three are those of functionals that match molecular beams, one of them RPBE), the mean absolute error was 0.41 eV (46% of the mean size) in rev-vdW-DF2, 0.50 (55%) in r²SCAN+rVV10, 0.35 (39%) in optB88-vdW and 0.16 (18%) in RPBE. On average rev-vdW-DF2 put the 7 from the gas 0.56 eV (77%) too low, the 5 splittings on the surface 0.29 eV (31%) too low and the 3 recombinations 0.28 eV (22%) too high. In rev-vdW-DF2, 29 differences between them of over 0.2 eV (0.87 on average) were 58% off, and 86% had the right sign. So rev-vdW-DF2 missed our pass mark (0.2 eV and 25%, with differences under 50% off and 85% right in sign). RPBE met it. Trends between faces are barely tested. No measured case had a halogen, a precursor or a large ligand, or was on Mo or a silicide.", "In all 26 whole reactions that were checked against tabulated enthalpies (of metal halides, carbonyls and RuO₄), all four methods put the way from the gaseous precursor to the film too far uphill, by a mean 1.6 to 1.9 eV a molecule (47% to 57% of the mean size). Their spread doesn't show this error, and how it's shared among the steps is unknown.", "A random 162 steps were searched again on PET-MAD alone, about three times as hard and from another seed. In rev-vdW-DF2 its top was over 0.1 eV lower (about 14% of a typical barrier) in 24, and that much higher in 11. Only 10 of the lower ones were converged saddles that lead to the products, and those were at most 0.5 eV lower.", "As a test of the program alone, VASP made r²SCAN+rVV10 single points on the same structures for 1099 steps of smaller fragments without spin. Its barriers differed from our DFT code's by a mean 0.004 eV (0.6% of their mean size), and by at most 0.03."], "outcome": "The top is a saddle that was converged on DFT's forces, with a negative curvature along its mode. DFT relaxations from its two sides gave the structures before and after it. Those could stop at 0.05 eV/Å, so either may be a shelf and no true minimum.", "top_above_the_reactants_eV": {"rev-vdW-DF2": 0.02, "r²SCAN+rVV10": 0.05, "optB88-vdW": 0.04, "RPBE": 0.07, "range": "0.05 eV, of values near zero (0.03 eV without RPBE)"}, "top_above_the_free_molecule_eV": {"rev-vdW-DF2": -2.06, "r²SCAN+rVV10": -2.34, "optB88-vdW": -1.99, "RPBE": -0.91, "range": "1.43 eV, 78% of their mean size (0.35 eV without RPBE)", "signs": "agree"}, "reaction_energy_eV": {"rev-vdW-DF2": -0.33, "r²SCAN+rVV10": -0.41, "optB88-vdW": -0.26, "RPBE": -0.31, "range": "0.15 eV, 46% of their mean size (0.15 eV without RPBE)", "signs": "agree"}, "rates": {"about": "By transition-state theory, at kT/h over the highest in free energy of the top and the two sides, with no tunnelling, diffusion or count of equivalent paths. Where two fragments meet, a constant is per site, and is to be multiplied by both coverages. The adsorbate's atoms vibrate harmonically on a rigid slab, with imaginary modes and those under 50 cm⁻¹ raised to that, which understates the entropy of what is loosely bound.", "°C": [200, 300, 400], "forward": {"rev-vdW-DF2_zero_point_change_to_the_top_eV": -0.01, "rev-vdW-DF2_prefactor_over_the_top_at_300_°C_per_s": "3.5e+12", "log10_rate_constant_per_s": {"rev-vdW-DF2": [12.5, 12.5, 12.5], "r²SCAN+rVV10": [12.1, 12.2, 12.3], "optB88-vdW": [12.3, 12.3, 12.4], "RPBE": [11.9, 12.0, 12.1], "range": [0.6, 0.5, 0.4], "range_without_RPBE": [0.4, 0.3, 0.2]}}, "backward": {"rev-vdW-DF2_zero_point_change_to_the_top_eV": -0.01, "rev-vdW-DF2_prefactor_over_the_top_at_300_°C_per_s": "2.2e+12", "log10_rate_constant_per_s": {"rev-vdW-DF2": [8.7, 9.4, 9.8], "r²SCAN+rVV10": [7.6, 8.4, 9.0], "optB88-vdW": [9.3, 9.9, 10.3], "RPBE": [8.4, 9.1, 9.6], "range": [1.7, 1.5, 1.3], "range_without_RPBE": [1.7, 1.5, 1.3]}}, "from_the_gas": {"about": "Of an ideal gas that is trapped at every collision, and then either leaves or takes this step, on 15 sites a nm².", "collisions_per_site_and_s_at_10_Pa": [8400.0, 7600.0, 7000.0], "log10_chance_per_collision": {"rev-vdW-DF2": [0.0, 0.0, 0.0], "r²SCAN+rVV10": [0.0, 0.0, 0.0], "optB88-vdW": [0.0, 0.0, 0.0], "RPBE": [0.0, 0.0, 0.0], "range": [0.0, 0.0, 0.0], "range_without_RPBE": [0.0, 0.0, 0.0]}}}, "in_rev-vdW-DF2": {"apart": {"Al(CH3)2Cl*": "Al to 3 W; C to 1 W; Cl to 1 W", "Al(CH3)2*": "Al to 4 W; C to 1 W", "Cl*": "Cl to 3 W"}, "along_the_path": {"before": {"eV_against_the_top_on_the_structures_mesh": 0.0, "parting_Al1–Cl10_Å": 2.56, "bonded": "Al to 2 W; C to 1 W; Cl to 2 W"}, "top": {"eV_against_the_top_on_the_structures_mesh": 0.0, "parting_Al1–Cl10_Å": 2.73, "bonded": "Al to 2 W; C to 1 W; Cl to 2 W"}, "after": {"eV_against_the_top_on_the_structures_mesh": -0.36, "parting_Al1–Cl10_Å": 4.78, "bonded": "Al to 4 W; C to 1 W; Cl to 3 W"}}, "at_the_top": {"bonds_to_the_slab_Å": {"Al1–W(s)": [2.64, 2.76], "C6–W(s)": [2.53], "Cl10–W(s)": [2.56, 2.59]}, "own_bonds_Å": {"Al1–C2": 1.96, "Al1–C6": 2.04, "Al1–Cl10": 2.73}, "bader_charge_e": -0.1, "bader_charges_e": {"Al1": 1.94, "C2": -0.7, "C6": -0.75, "Cl10": -0.66}, "work_function_eV": {"clean": 5.02, "with_it": 4.63}, "d_band_centre_of_the_bonded_atoms_when_clean_eV": 0.0, "largest_move_of_a_slab_atom_Å": 0.15, "wavenumbers_cm-1": "40i 58 78 105 113 122 137 137 199 209 227 260 440 495 618 635 649 676 1161 1171 1292 1368 1392 1402 2765 2923 2930 2994 3006 3026", "structure_Å": "Al1 0.00 0.00 2.34; C2 -0.90 -0.40 4.04; H3 -1.96 -0.10 4.00; H4 -0.42 0.12 4.89; H5 -0.86 -1.48 4.23; C6 2.02 0.08 2.66; H7 2.10 -0.81 3.30; H8 2.08 1.00 3.26; H9 2.97 0.07 2.07; Cl10 -0.55 2.68 2.21; W(s) -1.11 0.01 -0.06; W(s) 1.67 0.07 0.15; W(s) -1.99 2.68 0.06; W(s) 0.80 2.66 0.04"}}, "doubts": ["Some of these results are doubtful; see the notes after them."], "notes_on_the_results": {"doubts": ["On PET-MAD the molecule broke as it landed in 51 of 112 tries, so it probably also has a faster way to split than this one."]}, "run_times": ["a search for a fragment's poses with the learned potential PET-MAD (74 atoms): 626 s on 16 vCPUs (Intel Xeon).", "a search for a step's saddles with the learned potential PET-MAD (74 atoms): 269 s on 16 vCPUs (AMD EPYC).", "rev-vdW-DF2 search for a saddle and its ends in our DFT code, with the learned potential PET-MAD choosing the steps, 2 runs (74 atoms): 1,402 to 2,794 s each on 16 vCPUs (AMD EPYC, Intel Xeon).", "rev-vdW-DF2 relaxation of a slab in our DFT code (64 atoms): 78 s on 16 vCPUs (Intel Xeon).", "rev-vdW-DF2 single point on a slab in our DFT code, with a search for lower electronic states, 3 runs (64 to 74 atoms): 122 to 620 s each on 16 vCPUs (AMD EPYC, Intel Xeon).", "r²SCAN+rVV10 single point on a slab in our DFT code, with a search for lower electronic states, 2 runs (64 to 74 atoms): 151 to 342 s each on 16 vCPUs (AMD EPYC, Intel Xeon).", "optB88-vdW single point on a slab in our DFT code, with a search for lower electronic states, 2 runs (64 to 74 atoms): 45 to 80 s each on 16 vCPUs (AMD EPYC).", "RPBE single point on a slab in our DFT code, with a search for lower electronic states, 2 runs (64 to 74 atoms): 29 to 70 s each on 16 vCPUs (AMD EPYC).", "searches for saddles and their ends with a learned potential, and not DFT (74 atoms): 19 s on one shared H100.", "rev-vdW-DF2 force constants of an adsorbate by finite differences in our DFT code, 2 runs (74 atoms): 2,518 to 3,051 s each on 16 vCPUs (Intel Xeon)."]}